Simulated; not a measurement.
{"formula": "TiTaMnFe", "space_group": "P4mm", "property": "magnetic ground state among collinear orders", "method": {"name": "r²SCAN", "program": "dft", "known_error": "On metals of V to Ni other than oxides and halides in our tests, it told rightly whether a magnet has a net moment or is an antiferromagnet in 82 of 96, made strong magnets' net moments 14% too large on average, and gave moments to 13 of 22 that have no magnetic order. Its competing phases and elements may have used any of our builds. Put on one zero, their energies agreed within 0.13 meV per atom in nine of ten, but about one magnetic run in fifty ended in another state."}, "notes": ["The moments are spins alone, and a site's is that within a sphere whose radius is about 0.4 of its atom's shortest bond.", "The values with spin–orbit coupling rest on a further run, with no atom moved and the spins started along c. All the others leave it out.", "The polarisation is averaged over about 0.1 eV.", "Moments that are too large can reverse the polarisation's sign, as they do in iron.", "r²SCAN puts the magnetic metals Cr, Fe and Co too low in energy beside many of their compounds, so one that has been made can seem unstable, most of all where that element is among its competing phases.", "In our tests r²SCAN made most magnetic metals' net moments too large, a few by over half. A weak moment can be several times too large, and even a large one may not be real."], "caution": "Some of these results are doubtful; see the notes after them.", "values": {"magnetic_order": "ferrimagnetic", "kind_of_order_is_decided_in_this_method": false, "net_moment_μB_per_formula_unit": 0.15, "magnetisation_T": 0.033, "site_moments_μB": {"Ti": -0.2, "Ta": -0.11, "Mn": -0.07, "Fe": 0.79}, "spin_polarisation_at_fermi_level_percent": 32, "with_spin_orbit": {"sizes_of_spin_moments_μB": {"Ti": 0.2, "Fe": 0.79}, "net_spin_moment_μB_per_formula_unit": 0.15}, "without_it_on_the_same_k_points": {"sizes_of_spin_moments_μB": {"Ti": 0.2, "Fe": 0.78}, "net_spin_moment_μB_per_formula_unit": 0.15}, "list_of_orders": [{"order": "spins opposed in none of the Fe–Fe pairs at 3.01 Å and all at 5.98 Å", "energy_meV_per_magnetic_atom": -0.7}, {"order": "spins opposed in half of the Fe–Fe pairs at 3.01 Å and all at 5.98 Å (0.6 μB on Fe)", "energy_meV_per_magnetic_atom": -0.6}, {"order": "parallel spins on Fe", "energy_meV_per_magnetic_atom": 0}, {"order": "no moments", "energy_meV_per_magnetic_atom": 1.6}]}, "structure": {"cell": {"a": 3.008, "c": 5.976}, "sites": [["Ti", "1a", 0, 0, 0], ["Ta", "1a", 0, 0, 0.4958], ["Mn", "1b", 0.5, 0.5, 0.2468], ["Fe", "1b", 0.5, 0.5, 0.7499]], "relaxed_in": "r²SCAN", "starting_structure": "a calculated one from the Alexandria database"}, "ground_state": {"method": "r²SCAN", "program": "dft", "energy_above_hull_meV_per_atom": 35}, "notes_on_the_results": {"notes": ["By their coarse meshes of k-points, the list's energies can be several meV off.", "The magnetic order is undecided, since the lowest states are too close to rank with confidence. The values are for one of them. The sites' moments are largely cancelled by an opposed spin that is spread over the other atoms and between them. DFT often gives a metal weak moments that the real one lacks, so this one's may not be real.", "No state is clearly lower than this one, of those found from 17 collinear starts. The list's distances and energies, per Fe, are from rougher runs with fewer k-points, on the structure relaxed from parallel spins. With the two compared states relaxed and with the full k-points, the lowest of them lies 0.5 meV per Fe below this state, which is too little to count. The list leaves out further states, from +2.7 up."]}}